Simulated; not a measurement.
{"formula": "CuAu5Bi4", "space_group": "I4", "property": "relaxed structure and formation energy", "method": {"name": "r²SCAN", "program": "dft", "known_error": "On compounds other than oxides and halides in our tests, it missed measured formation enthalpies by 0.06 eV per atom and volumes by 1.6% on average. Its competing phases and elements may have used any of our builds. Put on one zero, their energies agreed within 0.13 meV per atom in nine of ten, but about one magnetic run in fifty ended in another state."}, "notes": ["A learned potential took the relaxation's first steps, and DFT finished it. No distortion of lower symmetry was looked for, except any that an order of spins or orbitals brings, so the crystal may be unstable against one.", "The values with spin–orbit coupling rest on a further run, with no atom moved. All the others leave it out. In our tests on four compounds of Pb, formation energies lay 0.12 eV per atom below measured enthalpies on average without the coupling, and 0.03 below with it.", "The hull is built from a list of measured and predicted phases of these elements, in the same method. Most of those were relaxed by a learned potential and then loosely by DFT, which in a few left the potential's cell as it was.", "In our tests the cohesive energies of 22 transition metals missed by 0.4 eV per atom on average, and a compound carries its elements' errors in proportion.", "Without spin–orbit coupling, which lowers free atoms of Tl, Pb, Bi and Po, the cohesive energy is too high.", "The states at the Fermi level are averaged over about 0.1 eV.", "A label such as Au1 counts that element's sites, in the structure's order.", "The formation energy is relative to fcc Cu, fcc Au and rhombohedral Bi.", "Our list of phases has no other structure of this formula, so none was compared."], "structure": {"cell": {"a": 8.662, "c": 6.038}, "sites": [["Cu", "2a", 0, 0, 0], ["Au", "2a", 0, 0, 0.4482], ["Au", "8c", 0.0704, 0.7602, 0.746], ["Bi", "8c", 0.0536, 0.7027, 0.2281]], "relaxed_in": "r²SCAN", "before_relaxation": {"source": "a calculated one from the Alexandria database", "space_group": "I4", "cell": {"a": 8.759, "c": 6.076}, "sites": [["Cu", "2a", 0, 0, 0], ["Au", "2a", 0, 0, 0.448], ["Au", "8c", 0.0747, 0.7601, 0.7459], ["Bi", "8c", 0.0571, 0.7025, 0.2295]]}}, "values": {"formation_energy_eV_per_atom": 0.033, "energy_above_hull_meV_per_atom": 54, "cohesive_energy_eV_per_atom": 2.98, "band_gap_eV": 0.0, "states_at_fermi_level_per_eV_per_atom": 0.43, "unenhanced_sommerfeld_coefficient_mJ_per_K2_per_mol_of_atoms": 1.01, "density_g_per_cm3": 13.81, "volume_Å3_per_atom": 22.65, "magnetic_order": "none", "formation_energy_with_spin_orbit_eV_per_atom": 0.078, "band_gap_with_spin_orbit_eV": 0.0, "states_at_fermi_level_with_spin_orbit_per_eV_per_atom": 0.47, "dimensions_of_bonding": 3, "is_polar": true, "nearest_neighbours_Å": {"Cu–Au": 2.65, "Au–Bi": 2.93}, "neighbours": {"Cu": "5 Au (4 at 2.65 and 1 at 2.71 Å) and 4 Bi at 2.96 Å", "Au1": "1 Cu at 2.71 Å, 4 Au at 2.81 Å and 4 Bi at 2.93 Å", "Au2": "1 Cu at 2.65 Å, 3 Au (1 at 2.81 and 2 at 3.06 Å) and 5 Bi at 2.95 to 3.27 Å", "Bi": "6 Au at 2.93 to 3.27 Å and 1 Cu at 2.96 Å"}, "shortest_distances_of_other_pairs_Å": {"Bi–Bi": 3.63}, "lowest_mixture_of_other_formulas": [{"formula": "AuBi", "space_group": "P6_3/mmc", "share_of_atoms": 0.6, "formation_energy_eV_per_atom": -0.012, "structure_is_from": "Alexandria"}, {"formula": "CuAu2", "space_group": "I4/mmm", "share_of_atoms": 0.3, "formation_energy_eV_per_atom": -0.046, "structure_is_from": "Alexandria"}, {"formula": "Bi", "share_of_atoms": 0.1}], "energy_above_that_mixture_meV_per_atom": 54}, "notes_on_the_results": {"notes": ["No lower state came from starting with parallel spins."]}, "run_times": {"relaxation_and_ground_state": ["The learned potential PET-MAD, first guess at the structure, which DFT may not use (10 atoms): 11 s on 4 vCPUs (AMD EPYC).", "r²SCAN single point, 5 runs (10 atoms): from 16 s (160 k-points, light settings) to 35 s (384 k-points) on 4 vCPUs (AMD EPYC), summing to 1.9 min.", "r²SCAN relaxation, 2 runs (10 atoms): 16 s (180 k-points, 5 steps) and 28 s (384 k-points, 6 steps) on 16 vCPUs (AMD EPYC).", "r²SCAN single point with band energies (10 atoms, 256 k-points, bands at 191 k-points): 23 s on 16 vCPUs (AMD EPYC).", "r²SCAN single point with density of states (10 atoms, 5×5×5 k-mesh, 10×10×10 k-mesh for the density of states): 23 s on 16 vCPUs (AMD EPYC).", "r²SCAN+SOC single point with density of states (10 atoms, 5×5×5 k-mesh, 10×10×10 k-mesh for the density of states): 59 s on 16 vCPUs (AMD EPYC).", "Together these used 48 vCPU-minutes."]}}